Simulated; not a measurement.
{"material": "amorphous SiO₂/largely crystalline HfO₂ with an oxide layer of 50% Gd and 50% Ti", "family": "dipole layers between amorphous silica and largely crystalline hafnia", "design": {"dopant": "Gd", "codopant": "Ti", "share": 50}, "added_cations_1e14_per_cm2": {"Gd": 3.63, "Ti": 3.63}, "method": "Learned potentials made this structure. NEP89 quenched the two films, and PET-MAD relaxed them, and then, with every mass set to 25 u, melted the middle of the stack at 5000 K, held it at 3200 K for 4.5 ps, cooled it to 1400 K in 9 ps and then to 100 K, and relaxed it. r²SCAN in VASP at 420 eV (PAW, Γ point, dipole correction) then relaxed it for up to 12 steps, towards 0.12 eV/Å. Atoms tagged 0 stayed where the potentials put them, and those tagged 2 moved as one body. A threshold shift is the vacuum step of a blank, which is the same stack with a layer of HfO₂, less this stack's. The learned potential is poor for open 4f shells, so it melted Y in place of Gd, and only the DFT relaxation tells the two apart. There Gd is trivalent, with its 4f electrons held in the core, so their levels are left out of the gap. Our DFT code has no PAW file of Eu, Gd or Yb with 4f in the core, so VASP calculated these cells. The undoped ones are our DFT code's.", "check_against_measurements": "This method missed its check: for six elements, differences between mean shifts were 0.32 V off, where 0.25 was allowed and predicting no change gives 0.44. That supports a large change's direction, and not its size. The other quantities are unchecked. Measured with Gd alone, in other stacks: about −0.35 V from a cap of unknown dose, though +0.11 V without the gate's silicon overlayer (Caraveo-Frescas et al., Applied Physics Letters, 2012). Measured with Ti alone, in other stacks: about +0.25 V for 1 nm of its oxide (Maeng et al., Applied Physics Letters 96, 082905, 2010).", "limits": "There is no silicon channel, gate metal or fixed charge, and the layer was put at the interface by hand. The potentials have no explicit long-range electrostatics. PET-MAD's energies favour large dipoles more than r²SCAN's do, so it probably exaggerates differences between layers. The slab's free faces can set its gap. The melt's height is fixed by an assumed volume for each oxide, which the added thickness mostly repeats.", "note": "This is one small glass. Its step scatters from glass to glass by 0.6 to 1.2 V, depending on the layer, so only the mean of many is a prediction. A state's shares are of its weight inside VASP's PAW spheres, and another division would give other shares.", "zero_of_the_shifts": "The blank only adds HfO₂ to HfO₂, which should shift nothing, yet its vacuum step lies 0.26 ± 0.05 V from that of the stack with no layer, for an unknown cause. So the zero of these shifts is unsure by about that much, and those from the blank were mostly more negative than the measured ones.", "threshold_shift_of_all_cells_V": {"mean": -0.309, "standard_error": 0.072, "cells": 126, "mean_from_the_stack_with_no_layer": -0.04}, "r2SCAN": {"vacuum_step_hafnia_less_silica_eV": -1.683, "slab_gap_eV": 2.876, "highest_filled_state_shares": {"Si": 0.01, "O": 0.95, "Hf": 0.0, "Gd": 0.03, "Ti": 0.0}, "lowest_empty_state_shares": {"Si": 0.0, "O": 0.08, "Hf": 0.04, "Gd": 0.0, "Ti": 0.87}, "threshold_shift_V": 0.311, "largest_force_left_eV_per_angstrom": 0.247, "dopants": {"Gd": {"effective_coordination_number": 5.53, "oxygen_bond_angstrom": 2.325, "share_of_its_oxygens_on_Si": 0.41, "share_of_its_oxygens_on_Hf": 0.73}, "Ti": {"effective_coordination_number": 4.8, "oxygen_bond_angstrom": 1.908, "share_of_its_oxygens_on_Si": 0.0, "share_of_its_oxygens_on_Hf": 1.0}}, "Si_O_Si_bridges": 44, "oxygens_on_one_Si": 9, "O_O_bonds": 0}, "structure_from_the_learned_potentials": {"cell_angstrom": [10.5, 10.5, 29.0], "elements": "Si Si Si O Si O Si O O O O Si Si Si Si O O Si O Si Si O O Si O Si O O Si O O Si O Si O Si Si O Si Si Si O O O O O O O O Si O O O O Si O O O O O O O O O O O O O O O O O O Hf Hf O O O O O O O O O Hf O O O O O O O O Hf O O O Hf O Hf O O Hf O Hf Hf Hf O O O Hf O O Hf Hf O O Hf O O Hf Hf O O O Hf Hf O O Hf Hf O Hf O O O O Hf Hf O O Hf O O O Gd O Gd Ti Ti O O O Ti O O O O O O O Gd Ti O O Gd", "tags": "1011110001110111010111011010011010000100011100000101010010010000010101112111121121112221222121112212112211222222221122221121211112112121121212211111111111111111111111", "positions_angstrom": [[2.868, 6.321, 11.464], [4.583, 10.281, 6.191], [5.569, 5.969, 11.112], [3.566, 8.108, 15.733], [1.212, 8.905, 11.687], [8.454, 4.17, 10.112], [7.96, 3.932, 8.577], [3.571, 0.845, 5.433], [2.392, 4.998, 7.695], [0.339, 9.534, 12.927], [5.846, 6.803, 9.752], [8.406, 6.568, 12.031], [2.43, 1.911, 5.95], [1.567, 3.589, 12.16], [5.232, 2.843, 10.494], [4.511, 2.034, 11.737], [4.439, 0.126, 7.794], [3.293, 6.792, 16.57], [9.932, 1.533, 7.45], [9.403, 3.897, 11.364], [7.896, 1.423, 11.239], [4.372, 6.645, 11.972], [4.771, 2.489, 8.972], [3.17, 0.877, 11.776], [5.18, 4.434, 10.766], [3.667, 1.329, 8.596], [0.876, 3.709, 13.62], [2.744, 3.464, 5.522], [8.448, 7.494, 6.748], [8.588, 7.689, 13.125], [6.531, 2.753, 15.667], [3.612, 7.319, 6.478], [2.617, 4.783, 11.967], [7.721, 10.218, 6.01], [0.664, 5.128, 5.829], [2.115, 6.365, 8.527], [6.062, 6.389, 8.217], [9.034, 2.416, 11.996], [2.249, 4.91, 6.07], [8.604, 1.15, 8.303], [9.87, 1.815, 5.846], [1.752, 7.363, 11.995], [0.314, 8.746, 10.299], [8.921, 6.967, 10.54], [9.361, 3.34, 5.508], [0.924, 1.578, 5.381], [7.606, 2.42, 8.118], [9.434, 7.773, 8.026], [8.337, 8.736, 5.708], [10.054, 7.523, 9.51], [4.711, 6.505, 7.356], [6.765, 2.4, 10.638], [7.852, 10.403, 7.622], [7.216, 0.578, 12.394], [9.651, 4.77, 6.252], [9.295, 4.494, 7.824], [0.636, 6.372, 9.174], [6.132, 10.405, 5.664], [3.072, 6.178, 5.422], [9.218, 5.134, 12.465], [4.128, 8.732, 5.892], [7.008, 7.414, 7.442], [8.808, 6.131, 5.918], [6.715, 4.896, 8.206], [2.352, 7.602, 7.488], [2.48, 9.858, 11.622], [8.712, 0.802, 5.266], [3.086, 0.953, 10.039], [2.51, 1.845, 7.577], [8.714, 0.857, 9.916], [6.891, 6.034, 12.008], [0.462, 3.814, 10.984], [8.596, 1.671, 23.66], [5.621, 1.617, 17.288], [3.129, 10.444, 19.457], [1.85, 6.859, 17.42], [9.275, 1.592, 20.037], [8.566, 3.422, 21.706], [8.971, 0.031, 14.634], [9.778, 5.156, 20.036], [0.912, 8.657, 23.734], [1.978, 8.623, 19.388], [9.848, 3.454, 18.114], [1.322, 1.802, 15.843], [4.72, 5.159, 22.19], [8.6, 8.663, 23.67], [8.563, 10.41, 21.714], [0.943, 9.22, 15.726], [5.84, 3.412, 21.894], [3.35, 1.664, 23.672], [8.569, 6.921, 21.704], [1.885, 3.301, 17.999], [0.596, 6.915, 21.905], [3.19, 3.283, 19.62], [4.364, 3.328, 17.833], [6.817, 7.38, 18.194], [3.352, 8.654, 23.66], [7.31, 6.912, 23.286], [1.836, 1.564, 19.662], [9.976, 5.167, 22.191], [3.042, 6.382, 9.849], [9.928, 6.934, 18.184], [7.305, 3.417, 23.286], [3.317, 6.893, 21.712], [8.399, 7.006, 19.581], [0.548, 8.668, 17.627], [9.976, 8.662, 22.203], [3.311, 10.416, 21.715], [3.312, 3.403, 21.706], [3.35, 5.15, 23.666], [9.977, 1.665, 22.198], [0.909, 1.665, 23.728], [0.907, 5.165, 23.724], [7.308, 10.414, 23.294], [9.836, 8.575, 14.455], [9.029, 8.742, 16.453], [0.588, 3.415, 21.908], [2.061, 10.41, 23.304], [6.161, 8.66, 23.718], [0.59, 10.412, 21.92], [0.508, 5.194, 18.182], [2.791, 3.395, 16.25], [6.155, 5.163, 23.716], [10.087, 10.308, 18.367], [8.597, 5.171, 23.657], [10.092, 4.928, 14.786], [8.492, 3.517, 19.605], [3.562, 5.284, 15.985], [4.416, 1.677, 20.034], [2.06, 6.906, 23.297], [3.072, 6.944, 19.598], [1.958, 5.251, 19.59], [4.72, 1.664, 22.196], [9.682, 8.672, 20.118], [6.158, 1.67, 23.719], [7.326, 10.458, 18.312], [4.548, 8.647, 20.014], [4.728, 8.658, 22.194], [0.558, 1.57, 17.85], [5.835, 10.414, 21.91], [4.478, 5.083, 20.014], [2.06, 3.411, 23.295], [5.842, 6.909, 21.895], [7.261, 8.824, 20.143], [8.556, 4.956, 16.211], [10.473, 1.512, 13.988], [2.04, 10.499, 17.663], [2.942, 10.184, 15.565], [8.691, 10.254, 19.72], [8.246, 10.398, 16.334], [0.092, 6.778, 14.663], [7.328, 5.228, 19.647], [9.113, 1.488, 16.812], [8.21, 3.171, 16.296], [0.929, 4.592, 16.194], [4.264, 6.83, 17.939], [7.064, 2.997, 18.167], [6.443, 0.205, 15.847], [4.077, 1.75, 15.864], [9.112, 3.013, 14.696], [3.761, 0.451, 13.398], [5.771, 5.167, 18.202], [6.062, 8.946, 18.796], [1.936, 1.984, 12.211], [4.708, 10.37, 18.055], [5.756, 1.246, 13.884]]}, "structure_after_r2SCAN": {"cell_angstrom": [10.5, 10.5, 29.0], "elements": "Si Si Si O Si O Si O O O O Si Si Si Si O O Si O Si Si O O Si O Si O O Si O O Si O Si O Si Si O Si Si Si O O O O O O O O Si O O O O Si O O O O O O O O O O O O O O O O O O Hf Hf O O O O O O O O O Hf O O O O O O O O Hf O O O Hf O Hf O O Hf O Hf Hf Hf O O O Hf O O Hf Hf O O Hf O O Hf Hf O O O Hf Hf O O Hf Hf O Hf O O O O Hf Hf O O Hf O O O Gd O Gd Ti Ti O O O Ti O O O O O O O Gd Ti O O Gd", "tags": "1011110001110111010111011010011010000100011100000101010010010000010101112111121121112221222121112212112211222222221122221121211112112121121212211111111111111111111111", "positions_angstrom": [[2.855, 6.206, 11.452], [4.583, 10.281, 6.191], [5.555, 5.909, 11.113], [3.442, 7.749, 15.372], [1.202, 8.762, 11.675], [8.415, 4.097, 10.114], [7.96, 3.932, 8.577], [3.571, 0.845, 5.433], [2.392, 4.998, 7.695], [0.487, 9.404, 13.008], [5.823, 6.766, 9.764], [8.396, 6.443, 11.946], [2.43, 1.911, 5.95], [1.552, 3.445, 12.057], [5.229, 2.784, 10.505], [4.475, 1.942, 11.703], [4.439, 0.126, 7.794], [3.222, 6.449, 16.242], [9.932, 1.533, 7.45], [9.403, 3.788, 11.311], [7.889, 1.31, 11.188], [4.346, 6.538, 11.992], [4.771, 2.489, 8.972], [3.135, 0.72, 11.678], [5.194, 4.368, 10.776], [3.667, 1.329, 8.596], [0.818, 3.542, 13.492], [2.744, 3.464, 5.522], [8.448, 7.494, 6.748], [8.636, 7.63, 12.944], [6.384, 2.566, 15.509], [3.612, 7.319, 6.478], [2.607, 4.64, 11.882], [7.721, 10.218, 6.01], [0.664, 5.128, 5.829], [2.115, 6.365, 8.527], [6.062, 6.389, 8.217], [9.036, 2.305, 11.922], [2.249, 4.91, 6.07], [8.604, 1.15, 8.303], [9.87, 1.815, 5.846], [1.714, 7.218, 11.985], [0.188, 8.636, 10.376], [8.858, 6.759, 10.426], [9.361, 3.34, 5.508], [0.924, 1.578, 5.381], [7.606, 2.42, 8.118], [9.434, 7.773, 8.026], [8.337, 8.736, 5.708], [10.008, 7.434, 9.498], [4.711, 6.505, 7.356], [6.75, 2.306, 10.653], [7.852, 10.403, 7.622], [7.252, 0.398, 12.304], [9.651, 4.77, 6.252], [9.295, 4.494, 7.824], [0.636, 6.336, 9.156], [6.132, 10.405, 5.664], [3.072, 6.178, 5.422], [9.201, 5.006, 12.429], [4.128, 8.732, 5.892], [7.008, 7.414, 7.442], [8.808, 6.131, 5.918], [6.715, 4.896, 8.206], [2.352, 7.602, 7.488], [2.445, 9.704, 11.407], [8.712, 0.802, 5.266], [3.067, 0.902, 9.991], [2.51, 1.845, 7.577], [8.749, 0.801, 9.884], [6.872, 5.95, 12.016], [0.448, 3.695, 10.88], [8.587, 1.33, 23.296], [5.505, 1.326, 17.085], [3.109, 10.149, 19.154], [1.858, 6.496, 17.235], [9.313, 1.27, 19.688], [8.556, 3.081, 21.341], [8.947, -0.224, 14.443], [9.757, 4.824, 19.719], [0.902, 8.316, 23.369], [2.011, 8.28, 19.132], [9.781, 3.153, 17.814], [1.23, 1.492, 15.606], [4.711, 4.818, 21.826], [8.59, 8.322, 23.305], [8.554, 10.07, 21.349], [0.845, 8.826, 15.752], [5.831, 3.072, 21.529], [3.341, 1.323, 23.308], [8.559, 6.58, 21.34], [1.802, 2.972, 17.72], [0.586, 6.575, 21.54], [3.146, 2.975, 19.282], [4.273, 3.056, 17.525], [6.793, 7.063, 17.862], [3.342, 8.314, 23.296], [7.3, 6.572, 22.922], [1.836, 1.273, 19.424], [9.966, 4.826, 21.827], [3.043, 6.35, 9.845], [9.89, 6.582, 17.864], [7.295, 3.076, 22.922], [3.307, 6.552, 21.348], [8.351, 6.668, 19.234], [0.56, 8.295, 17.647], [9.967, 8.321, 21.839], [3.301, 10.075, 21.351], [3.302, 3.063, 21.342], [3.34, 4.809, 23.302], [9.967, 1.324, 21.834], [0.9, 1.324, 23.364], [0.897, 4.824, 23.36], [7.298, 10.074, 22.93], [9.82, 8.321, 14.409], [8.731, 8.404, 16.163], [0.579, 3.074, 21.543], [2.051, 10.07, 22.939], [6.151, 8.319, 23.353], [0.58, 10.071, 21.556], [0.489, 4.844, 17.925], [2.686, 3.072, 15.961], [6.146, 4.823, 23.351], [9.991, 9.992, 18.014], [8.587, 4.83, 23.292], [9.958, 4.702, 14.619], [8.447, 3.188, 19.284], [3.443, 4.942, 15.647], [4.434, 1.349, 19.64], [2.05, 6.566, 22.932], [3.116, 6.539, 19.244], [1.962, 4.885, 19.317], [4.71, 1.323, 21.832], [9.722, 8.322, 19.721], [6.148, 1.329, 23.355], [7.236, 10.197, 18.082], [4.557, 8.276, 19.686], [4.718, 8.318, 21.829], [0.475, 1.264, 17.593], [5.826, 10.073, 21.545], [4.48, 4.799, 19.662], [2.051, 3.07, 22.93], [5.832, 6.568, 21.531], [7.285, 8.463, 19.81], [8.421, 4.691, 16.045], [10.436, 1.254, 13.736], [1.99, 10.253, 17.463], [2.827, 9.848, 15.322], [8.649, 9.943, 19.377], [8.148, 10.12, 16.091], [0.043, 6.507, 14.493], [7.328, 4.901, 19.255], [9.051, 1.217, 16.582], [8.127, 2.88, 16.078], [0.833, 4.301, 15.967], [4.266, 6.504, 17.554], [6.982, 2.62, 17.964], [6.354, -0.011, 15.63], [3.976, 1.442, 15.649], [9.013, 2.776, 14.486], [3.705, 0.22, 13.223], [5.793, 4.842, 17.738], [6.024, 8.619, 18.474], [1.907, 1.836, 12.118], [4.645, 9.997, 17.726], [5.684, 1.078, 13.724]]}, "run_times": ["melt and quench of 2 cells with the learned potential PET-MAD, 64 runs (166 atoms): 3,699 to 5,642 s each on 4 vCPUs (AMD EPYC).", "r²SCAN relaxation in VASP, 128 runs (166 atoms): 1,316 to 18,866 s each on 16 vCPUs (AMD EPYC, Intel Xeon).", "HSE06 single point in VASP, 4 runs (166 atoms): 1,279 to 2,992 s each on 16 vCPUs (AMD EPYC, Intel Xeon)."]}